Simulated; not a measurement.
{"formula": "Al4Sb3As", "space_group": "P-43m", "property": "a dopant's or impurity's charge states, levels and formation energy", "of": {"defect": "Br on As's site"}, "series": ["Guests on As's site in Al4Sb3As (P-43m)", "Br on As's site in different crystals"], "results": {"r²SCAN+rVV10": {"method": {"name": "r²SCAN+rVV10 supercell at one k-point, searched from several starting structures in PBEsol, corrected for its size, and set against HSE06's band edges, with the energies of the states that are stable or nearly so from a larger supercell of 96 atoms at four k-points", "program": "VASP 6.6.1 for the supercells and the alignment of the band edges, and our DFT code for the host's permittivities, gap in HSE06 and competing phases, with our own scripts for the search, the relaxations and the size correction", "known_error": "As it's run here, against 16 measured levels of s and p elements on a site (12 in Si or Ge), this method was 0.09 eV off on average, or 7% of the gap (34% at worst), where guessing mid-gap is 31% off. That passed our mark. It gave no value for 2 more. The tests of the method as it's run here weren't blind: the calculation, and our rules for which values count, were refined after results on those cases had been seen, though nothing was fitted to them. Formation energies were checked only for 8 interstitial 3d metals in Si, and were 0.43 eV (16%) from measured ones on average, and mostly too low.", "formation_energies": "They are VASP's, all lowered by 0.07 eV, which is our DFT code's difference from it on single points at a charge of +2, each with its own elements. That is because VASP's PAW files here are lighter."}, "values": {"host_band_gap_in_HSE06_eV": 1.42, "stable_charges": [2, 1, 0], "further_charges_may_be_stable": true, "transition_levels": [{"charges": "+2/+1", "above_valence_band_eV": 1.08, "below_conduction_band_eV": 0.35}, {"charges": "+1/0", "above_valence_band_eV": null, "below_conduction_band_eV": null}], "formation_energy_with_fermi_level_at_valence_band_top_eV": {"+2": 0.48, "+1": 1.56, "0": null, "-2": 6.08}, "formation_energy_with_fermi_level_in_mid_gap_eV": 1.9, "growth_for_these_energies": {"favours_the_defect": "most", "chemical_potentials_from_elements_at_0_K_eV": {"Br": -1.66, "As": -1.22}, "in_equilibrium_with": ["the phases into which the crystal would decompose, in its place", "elemental Al", "solid AlAs from the Materials Project", "solid AlBr₃ (structure by analogy)"]}, "unpaired_electrons": {"+2": 0, "+1": 1}, "capture_of_a_carrier": {"check_of_the_relaxation_energy": {"method": "r²SCAN+rVV10 in VASP, on its own structures, corrected for each cell's size", "in_the_first_supercell_at_one_k_point_eV": 0.46, "in_96_atoms_with_four_k_points_eV": 0.44}, "charge_before": 1, "captures": "hole", "zero_phonon_line_eV": 1.08, "relaxation_energy_eV": 0.46, "mean_phonon_energy_meV": 14, "huang_rhys_factor": 32.5, "classical_barrier_to_nonradiative_capture_eV": 0.21, "emission_peak_if_radiative_eV": 0.62, "emission_width_at_300_K_eV": 0.37}}, "bader_charges": {"method": "Bader's partition of r²SCAN+rVV10's density in our DFT code, on VASP's structures and spins, in units of e. They are usually much smaller than formal charges.", "by_the_cell's_charge": {"+2": {"guest": -0.85, "atom_that_it_replaces": -2.03, "nearest_neighbours": [{"element": "Al", "count": 4, "mean_charge": 1.84, "in_the_perfect_crystal": 1.91}]}, "+1": {"guest": -0.87, "atom_that_it_replaces": -2.03, "nearest_neighbours": [{"element": "Al", "count": 3, "mean_charge": 1.87, "in_the_perfect_crystal": 1.91}]}}}, "second_code": {"method": "Our DFT code repeated the stable states in r²SCAN+rVV10 as single points on VASP's structures and spins, with its own PAW files and its own energies of the elements. It then searched each for a lower electronic state, with the spin free and the atoms held. The structures, the band edges, any change in a larger supercell and any hydrogen-like estimate are taken from the first calculation, so those aren't checked.", "levels_above_valence_band": {"(+2/+1)": {"VASP_eV": 1.08, "dft_eV": 1.1, "difference_as_percent_of_the_gap": 1.5}}, "formation_energy_from_the_elements_in_mid_gap": {"VASP_eV": 1.53, "dft_eV": 1.46, "difference_as_percent": -4.6}, "search_by_charge": {"+2": "It found no state more than 0.05 eV lower.", "+1": "It found no state more than 0.05 eV lower."}}, "g0w0": {"method": "Our DFT code ran G₀W₀ from r²SCAN, without spin–orbit coupling, on the host's own cell, with a k-mesh of 4×4×4, and on the defect's closed shells, with the supercell's 48 sites and one k-point. A closed shell's quasiparticle gives the level with the atoms held, and our own code corrects that for the cell's size, taking its charge as a point. VASP's energy of the relaxation that follows is added where an electron leaves, and subtracted where one arrives. A level that takes several electrons at once is the mean of its steps. These levels weren't converged in the cell's size or checked against measurements, and a d or f level can depend strongly on the functional from which G₀W₀ starts.", "host's_gap_eV": 1.66, "levels": {"(+2/+1)": {"r²SCAN+rVV10's_level_as_percent_of_HSE06's_gap": 76, "G₀W₀'s_level_above_its_valence_band_eV": 1.21, "as_percent_of_its_gap": 73, "steps": [{"from_charge": 2, "to_charge": 1, "G₀W₀'s_level_with_the_atoms_held_eV": 1.28, "r²SCAN+rVV10's_relaxation_energy_eV": 0.1, "doubt": "Relaxed from its copy nearest the initial structure, the final state lies 0.05 eV higher in this supercell, so the relaxation energy is unsure by at least that difference.", "change_in_a_larger_supercell_eV": 0.03}]}}}}, "HSE06": {"method": {"name": "HSE06 supercell at one k-point, with the atoms relaxed from where r²SCAN+rVV10 left them after a search in PBEsol, and corrected for its size, with r²SCAN+rVV10's changes of energy in a larger supercell of 96 atoms at four k-points", "program": "Our DFT code, after the semilocal runs in VASP 6.6.1, with our own scripts for the search, the relaxations and the size correction", "known_error": "As it's run here, against 18 measured levels of s and p elements on a site (13 in Si or Ge), this method was 0.08 eV off on average, or 9% of the gap (36% at worst), and mostly too high, where guessing mid-gap is 32% off. That passed our mark. The tests of the method as it's run here weren't blind: the calculation, and our rules for which values count, were refined after results on those cases had been seen, though nothing was fitted to them."}, "values": {"host_band_gap_eV": 1.42, "stable_charges": null, "transition_levels": [{"charges": "+2/0", "above_valence_band_eV": null, "below_conduction_band_eV": null}]}}, "DD-RSH-CAM": {"method": {"name": "DD-RSH-CAM supercell at one k-point, with the atoms relaxed from where r²SCAN+rVV10 left them after a search in PBEsol, and also from where the other hybrid did, and corrected for its size, with r²SCAN+rVV10's changes of energy in a larger supercell of 96 atoms at four k-points", "program": "Our DFT code, after the semilocal runs in VASP 6.6.1, with our own scripts for the search, the relaxations and the size correction", "known_error": "As it's run here, against 16 measured levels of s and p elements on a site (13 in Si or Ge), this method was 0.10 eV off on average, or 10% of the gap (42% at worst), and mostly too high, where guessing mid-gap is 31% off. That passed our mark. It gave no value for 2 more. The tests of the method as it's run here weren't blind: the calculation, and our rules for which values count, were refined after results on those cases had been seen, though nothing was fitted to them."}, "values": {"host_band_gap_eV": 1.47, "stable_charges": null, "transition_levels": [{"charges": "+2/0", "above_valence_band_eV": null, "below_conduction_band_eV": null}]}}}, "formation_energy_from_the_elements_in_mid_gap": {"about": "The guest comes from its element at 0 K, and any atom that it replaces returns to its own, so no compound limits their chemical potentials. The Fermi level is in the middle of HSE06's gap, and each method has its own lowest charge there. The elements have r²SCAN's structures and magnetic orders in each method, but for weak moments and moves worth under 0.05 eV, and any change that r²SCAN found in a larger supercell is added in each. Unless it's noted otherwise, the r²SCAN and rev-vdW-DF2 values are VASP's, shifted by our DFT code's difference from it on single points in r²SCAN. The HSE06 value comes from the same code and supercells as its levels, with no dispersion forces. The rev-vdW-DF2 value comes from single points in VASP on r²SCAN's structures and spins, at each charge within 0.5 eV of the lowest in r²SCAN. HSE06's and rev-vdW-DF2's formation energies haven't been checked against measurements.", "r²SCAN+rVV10": {"program": "VASP, shifted towards our DFT code", "charge": 2, "energy_eV": 1.46}, "HSE06": {"no_value": "It isn't settled in this method."}, "rev-vdW-DF2": {"program": "VASP, shifted towards our DFT code", "charge": 2, "energy_eV": 1.36}, "agreement": {"on_the_sign": "they agree", "spread_eV": 0.1, "spread_as_percent_of_the_mean_size": 7}}, "explaining_quantities": {"about": "These are for the first supercell, and the charges that came out stable, except those whose energy is only an estimate. Each functional relaxes from the last one's structure, and stops once it's predicted to gain under 8 meV more (16 in r²SCAN, after its first step), so distances may be a few hundredths of an Å off its own minimum, or still the last one's. One k-point can split bonds that should be equal, by as much as 6% for a soft centre in a narrow gap, and so a splitting of that size doesn't show a real distortion. A guest's move off its site may be false too. Orbitals are Kohn–Sham ones at the supercell's one k-point, which misses the band edges, and count from that functional's own valence-band top with no correction for the cell's charge, so they aren't transition levels. The nearest atoms needn't all be bonded.", "host_band_edges_on_r²SCAN+rVV10's_structure_with_the_mean_potentials_aligned": {"r²SCAN+rVV10": {"valence_band_top_eV": 0.0}, "HSE06": {"valence_band_top_eV": -0.26}}, "host_static_permittivity_in_r²SCAN_principal_values": [11.3, 11.3, 11.3], "r²SCAN+rVV10": {"moments_and_shares": "within VASP's atomic spheres", "nearest_atoms_of_the_replaced_atom_Å": {"Al": [2.51, 2.51, 2.51, 2.51]}, "by_charge": {"+2": {"no_atom_moved_in_this_functional": true, "nearest_atoms_Å": {"Al": [2.82, 2.84, 2.84, 2.9]}, "guest_off_its_site_Å": 0.03, "largest_move_of_a_host_atom_Å": 0.37, "the_cell's_moment_μB": 0, "highest_filled_orbital": {"eV": -0.65, "percent_on_the_guest": 1}, "lowest_empty_orbital": {"eV": 1.21, "percent_on_the_guest": 9}}, "+1": {"nearest_atoms_Å": {"Al": [2.68, 2.72, 2.74], "Sb": [4.14]}, "guest_off_its_site_Å": 0.23, "largest_move_of_a_host_atom_Å": 1.51, "the_cell's_moment_μB": 1, "moment_on_the_guest_μB": 0.0, "highest_filled_orbital": {"eV": 0.71, "percent_on_the_guest": 1}, "lowest_empty_orbital": {"eV": 1.31, "percent_on_the_guest": 6}}}}, "HSE06": {"moments_and_shares": "Hirshfeld's and Voronoi's, in our DFT code", "nearest_atoms_of_the_replaced_atom_Å": {"Al": [2.51, 2.51, 2.51, 2.51]}, "by_charge": {"+2": {"is_settled": false, "nearest_atoms_Å": {"Al": [2.84, 2.86, 2.86, 2.92]}, "guest_off_its_site_Å": 0.03, "largest_move_of_a_host_atom_Å": 0.39, "the_cell's_moment_μB": 0, "highest_filled_orbital": {"eV": -0.69, "percent_on_the_guest": 0}, "lowest_empty_orbital": {"eV": 1.56, "percent_on_the_guest": 8}}, "0": {"is_settled": false, "nearest_atoms_Å": {"Al": [2.54, 2.54, 3.11, 3.24]}, "guest_off_its_site_Å": 1.09, "largest_move_of_a_host_atom_Å": 0.71, "the_cell's_moment_μB": 0, "highest_filled_orbital": {"eV": -0.18, "percent_on_the_guest": 7}, "lowest_empty_orbital": {"eV": 1.76, "percent_on_the_guest": 3}}}}, "DD-RSH-CAM": {"moments_and_shares": "Hirshfeld's and Voronoi's, in our DFT code", "nearest_atoms_of_the_replaced_atom_Å": {"Al": [2.51, 2.51, 2.51, 2.51]}, "by_charge": {"+2": {"is_settled": false, "no_atom_moved_in_this_functional": true, "nearest_atoms_Å": {"Al": [2.82, 2.85, 2.85, 2.91]}, "guest_off_its_site_Å": 0.03, "largest_move_of_a_host_atom_Å": 0.37, "the_cell's_moment_μB": 0, "highest_filled_orbital": {"eV": -0.69, "percent_on_the_guest": 0}, "lowest_empty_orbital": {"eV": 1.62, "percent_on_the_guest": 7}}, "0": {"is_settled": false, "nearest_atoms_Å": {"Al": [2.53, 2.54, 3.12, 3.2]}, "guest_off_its_site_Å": 1.08, "largest_move_of_a_host_atom_Å": 0.71, "the_cell's_moment_μB": 0, "highest_filled_orbital": {"eV": -0.2, "percent_on_the_guest": 7}, "lowest_empty_orbital": {"eV": 1.81, "percent_on_the_guest": 3}}}}}, "structure": {"host": {"relaxed_in": "r²SCAN+rVV10", "relaxed_by": "our DFT code", "cell": {"a": 6.035}, "sites": [["Al", "4e", 0.2401, 0.2401, 0.2401], ["Sb", "3c", 0, 0.5, 0.5], ["As", "1a", 0, 0, 0]], "starting_structure": "an ordered model of a disordered alloy, made by putting other elements into a structure from the Materials Project or the Crystallography Open Database and relaxing it with the learned potential PET-OMat"}, "defect_in_r²SCAN+rVV10": {"supercell_vectors_Å": [[-6.035, -6.035, 6.035], [-6.035, 6.035, 6.035], [-6.035, 0.0, -12.07]], "the_16_nearest_atoms_from_the_guest_by_charge_Å": {"+2": [["Al", 1.64, -1.62, -1.62], ["Al", -1.65, -1.63, 1.65], ["Al", -1.64, 1.65, -1.63], ["Al", 1.67, 1.68, 1.67], ["Sb", -0.06, -3.02, -3.03], ["Sb", 0.07, -3.01, 3.05], ["Sb", -3.05, -3.02, -0.05], ["Sb", 3.06, -3.02, 0.07], ["Sb", -3.05, -0.04, -3.03], ["Sb", 3.06, 0.07, -3.03], ["Sb", -3.05, 0.08, 3.05], ["Sb", 0.05, 3.06, -3.04], ["Sb", -3.05, 3.06, 0.07], ["Sb", 3.06, -0.04, 3.06], ["Sb", 3.07, 3.07, -0.04], ["Sb", -0.04, 3.07, 3.07]], "+1": [["Al", 1.49, 1.5, 1.64], ["Al", 1.5, -1.7, -1.51], ["Al", -1.7, 1.52, -1.52], ["Sb", 2.92, -0.04, -2.94], ["Sb", 2.95, 2.94, 0.03], ["Sb", -0.05, 2.93, -2.96], ["Al", -2.47, -2.45, 2.44], ["Sb", 2.89, -0.16, 3.12], ["Sb", -0.15, 2.89, 3.14], ["Sb", -0.17, -3.16, -2.91], ["Sb", -3.16, -0.16, -2.91], ["Sb", -3.17, 2.9, 0.15], ["Sb", 2.91, -3.17, 0.15], ["Sb", -0.07, -3.17, 3.16], ["Sb", -3.19, -0.05, 3.16], ["Sb", -3.2, -3.17, 0.05]]}}}, "notes": {"on all the methods": ["Charges from +2 to −2 were calculated, in a supercell of 48 atoms whose images lie 10.5 Å apart. There, at one mean-value k-point, away from Γ, VASP relaxed 81 defect structures with PBEsol, and then, with r²SCAN+rVV10, the best at each charge that the defect held. A relaxation stops, often at its first step in the second functional, once it is predicted to gain under 4 meV more in the first or 8 meV in the second (16 after its first step), and that gain is counted. One that runs out of steps may have up to 50 meV left. The size correction (after Kumagai and Oba) uses a static permittivity of 11.3. Of the structures in PBEsol, 52 began from random distortions, at charges of +2, +1, 0, −1 and −2, and eleven of these came to no usable end. Where PBEsol left other forms near the best there, the lowest few were relaxed in r²SCAN+rVV10 too. Last, eight in PBEsol began from the best structure of a nearby charge. That stage, with its finds carried to nearby charges, lowered the first supercell's own state by 0.10 eV at +1.", "Only the nearest neighbours are listed, so longer bonds may be left out.", "Every value leaves out spin–orbit coupling, which in r²SCAN+rVV10 narrows the host's gap by 0.18 eV (16%).", "The host was relaxed with its symmetry kept. On a coarser k-mesh that both codes took, VASP's gap with the supercell's PAW files differs from our DFT code's in HSE06 by +0.018 eV (+1.3%), and in DD-RSH-CAM by +0.088 eV (+6.0%). The conduction-band bottom is set by our DFT code's gap, so depths below it from VASP's cells would change by as much against VASP's own.", "DD-RSH-CAM's share of exact exchange comes from the electronic permittivity in r²SCAN, and wasn't made self-consistent. Fitted to the screening in the random-phase approximation on r²SCAN's bands, its inverse range is 1.16 Å⁻¹.", "The search can still miss a lower structure. In 91 settled defects of a random sample, twelve further random starting structures at each charge that they held lowered the least energy at some Fermi level by over 0.1 eV in 11, in r²SCAN's first supercell. The median of those falls was 0.4 eV (17% of the gap), and the largest 1.9 eV. Counting unstable charges too, 27 of 424 states fell by over 0.1 eV. This record's values include no such further random structures.", "At a charge of +1, the stage with random starts replaced the search's earlier state, for a gain of under 0.5 eV. That earlier state didn't go on to any larger supercell or hybrid, where it could be the lower. ", "To scale any error here, 0.1 eV is 7% of this crystal's gap in HSE06. The tests and other runs of ours that the methods' notes cite mostly used earlier builds of the programs."], "on r²SCAN+rVV10": ["Unless it is said below, a deep level stays put while those edges move, so its depth changes by that edge's shift.", "With r²SCAN+rVV10, VASP also relaxed the states that are stable or nearly so in a larger supercell, of 96 atoms whose images lie 14.8 Å apart, and corrected them likewise. That changed their energies by −0.07 eV at +2, −0.03 eV at +1, −0.02 eV at 0 and +0.01 eV at −2. In that cell they and the perfect crystal were last relaxed with four k-points in place of one, which by itself changed their energies by up to 0.05 eV, except that a state with a trapped or a widely spread carrier kept one, and takes that change from a state without it. The results include those changes, while the structures and the relaxation that follows a capture are the first cell's. Any other charge takes the change of the nearest one that was repeated. Counting from the valence-band top, the first cell alone gave (+2/+1) at 1.05 eV; (+1/0) not settled.", "The level (+1/0) isn't given: a further electron may well be held like the one before it, but this method can't show how deeply. It isn't known whether the defect can turn negative.", "At a charge of +2, it has 4 Al at 2.82 to 2.90 Å, where As had 4 Al at 2.51 Å. At a charge of +1, with one unpaired electron and 40% of the atoms' spin on one Al, it has 3 Al at 2.68 to 2.74 Å, where As had 4 Al at 2.51 Å (of which 1 Al is now 4.25 Å away), and one Al atom has moved 1.5 Å away from the defect's site.", "At a charge of −2 it or the atoms near it can rearrange, but the best such structure that was found misses being stable by 0.27 eV where it comes nearest: it has 1 Al at 2.38 Å, where As had 4 Al at 2.51 Å (of which 3 Al are now 3.09 to 4.00 Å away), and lies 1.2 Å off the site, and one Al atom has moved 2.1 Å away from the defect's site.", "These energies put the crystal 26 meV per atom above its competing phases of other formulas, which is within the functional's error, so it is taken as level with them, which narrows the chemical potentials' range or fixes them.", "At a charge of +1 the defect can capture a hole from the valence-band top, which frees 1.08 eV. The atoms then move, by 6.9 amu^½ Å in mass-weighted distance, and give 0.46 eV to phonons, so the emission peaks at 0.62 eV. By the forces that set off that motion, the phonons' mean energy is 14 meV, and so the Huang–Rhys factor is 33. That makes the band 0.19 eV wide at half its height in the cold, and 0.37 eV at 300 K. The two states' parabolas cross 0.21 eV up, which is the classical barrier to capture without light. Any error in HSE06's gap passes into these energies. Stiff modes rule the phonons' mean energy, so the Huang–Rhys factor is a lower bound. In our tests of an earlier version of this method in GaN, emission peaks were 0.15 to 0.9 eV too low, or 4 to 26% of its gap.", "These further numbers aren't settled. A state at a charge of −1 isn't counted, since a carrier is too loosely held for this method to be trusted on its energy. If it is counted, then by r²SCAN+rVV10's own states, at +2, +1, 0, −1 and −2, (+1/−1) lies 0.07 eV below the conduction-band bottom, and (+1/0) lies 0.07 eV inside the conduction band. A carrier in a wide orbital is counted from its band edge there, and moves with it from r²SCAN to HSE06. The energy of so spread an electron depends on the cell. At its one k-point, the perfect crystal's lowest empty level lies 0.52 eV above the conduction-band bottom.", "These numbers aren't settled, and are only for information. With the Fermi level at the valence-band top, the formation energy came out at 2.96 eV or less at a charge of 0. A bound isn't a run's energy, but that of the next charge with a weakly bound carrier added.", "Br₂ is taken as no richer than at 1000 K and 1 bar, and all else is at 0 K.", "The chemical potentials rest on energies at 0 K in r²SCAN+rVV10, by our DFT code, of the elements, the host and any competing phases, each relaxed within its symmetry and searched for lower magnetic states in small cells. Those phases were picked from lists of known and predicted crystals by earlier calculations and learned potentials' estimates, so one may have been missed. Unmeasured cells that seem to be only the host with a little of the guest weren't counted."], "on HSE06": ["Our DFT code then relaxed the perfect cell and seven of the defect's structures in HSE06, on the same lattice but without dispersion forces. The perfect cell's atoms moved by up to 0.01 Å, which gained 0.00 eV, and the defect's structures were given the same moves beforehand. The valence-band top and the gap of 1.42 eV are HSE06's by our DFT code for the crystal's own cell, whose atoms were relaxed likewise, but on a k-mesh and with its symmetry kept. That hardly changed the gap.", "A carrier that is widely spread in r²SCAN isn't shown to be localised in the hybrid. Such an electron's level is less sure. The levels beside a charge of 0 aren't settled.", "At each structure's end our DFT code searched for a lower electronic state, with the net spin free. The atoms were held in that search, so it can miss a state that is lower only once they have moved. At a charge of 0 the state that counts is that search's, with no net spin, and lies 0.54 eV below the state with two unpaired electrons from which the search began, which is part of its gain on relaxing.", "With r²SCAN+rVV10, VASP also relaxed the states that are stable or nearly so in a larger supercell, of 96 atoms whose images lie 14.8 Å apart, and corrected them likewise. That changed their energies by −0.07 eV at +2, −0.03 eV at +1, −0.02 eV at 0 and +0.01 eV at −2. In that cell they and the perfect crystal were last relaxed with four k-points in place of one, which by itself changed their energies by up to 0.05 eV, except that a state with a trapped or a widely spread carrier kept one, and takes that change from a state without it. HSE06 wasn't run in that cell, and its energies at those charges are given the same changes. Any other charge takes the change of the nearest one that was repeated.", "As the Fermi level rises through the gap, the defect's charge seems to go from +2 to 0. (+2/0) isn't settled, and came out 1.02 eV above the valence-band top and 0.40 eV below the conduction-band bottom. It takes more than one electron at once, but there the charge +1 lies 0.04 eV higher, so near that a negative U isn't shown. No negative state was found to be stable in the gap (though the crossing (0/−2) lies only 0.31 eV inside the conduction band).", "Counting from the valence-band top, the study from r²SCAN+rVV10's energies, in the same gap, has (+2/+1) at 1.08 eV; (+1/0) not settled.", "At a charge of +2, it has 4 Al at 2.84 to 2.92 Å, where As had 4 Al at 2.52 Å. At a charge of 0, it has 2 Al at 2.54 Å, where As had 4 Al at 2.52 Å (of which 2 Al are now 3.11 to 3.24 Å away), and lies 1.1 Å off the site, and 4 Al atoms have moved 0.6 to 0.7 Å off their sites.", "At a charge of −2 it can rearrange, but the best such structure that was found misses being stable by 0.63 eV where it comes nearest: it has 1 Al at 2.37 Å, where As had 4 Al at 2.52 Å (of which 3 Al are now 3.11 to 4.01 Å away), and lies 1.1 Å off the site, and one Al atom has moved 2.1 Å away from the defect's site.", "The defect's own relaxation in HSE06 gained 0.01 eV at +2, 0.01 eV at +1, 0.56 eV at 0 and 0.02 eV at −2.", "The following capture's numbers are only for information, and aren't settled, since one of its two states isn't counted as stable. At a charge of 0 the defect can capture a hole from the valence-band top, which frees 0.98 eV. Of that relaxation, 0.03 eV is the correction for the cell's size, mostly for the ions' polarisation beyond it. The motion and its forces are only those within the cell. By the forces that set off that motion, the phonons' mean energy is 14 meV, and so the Huang–Rhys factor is 84. The two states' parabolas cross 0.01 eV up, which is the classical barrier to capture without light. Any error in HSE06's gap passes into these energies. This capture is at the level (+1/0), 0.98 eV above the valence-band top and 0.44 eV below the conduction-band bottom. That isn't among the levels above, since the state at a charge of +1 misses being stable by 0.04 eV where it comes nearest. In that state, with one unpaired electron, it has 3 Al at 2.69 to 2.74 Å, where As had 4 Al at 2.52 Å (of which 1 Al is now 4.29 Å away), and lies 0.3 Å off the site, and one Al atom has moved 1.5 Å away from the defect's site.", "These further numbers aren't settled. A state at a charge of −1 isn't counted, since a carrier is held only weakly or loosely, and a distortion that wasn't calculated might trap it. If it is counted, then by HSE06's own states, at +2, +1, 0, −1 and −2, the uncounted state at a charge of −1 misses being stable by 0.26 eV. The energy of so spread an electron depends on the cell. At its one k-point, the perfect crystal's lowest empty level lies 0.55 eV above the conduction-band bottom, and the electron gains up to 0.10 eV by exchange with itself."], "on DD-RSH-CAM": ["Our DFT code then relaxed the perfect cell and eight of the defect's structures in DD-RSH-CAM, on the same lattice but without dispersion forces. The perfect cell's atoms hardly moved. The valence-band top and the gap of 1.47 eV are DD-RSH-CAM's by our DFT code for the crystal's own cell, whose atoms were relaxed likewise, but on a k-mesh and with its symmetry kept. That hardly changed the gap. DD-RSH-CAM's share of exact exchange falls from 100% at short range to 10% at long range, which is the inverse of the crystal's electronic permittivity, and is half way between at 0.4 Å.", "A carrier that is widely spread in r²SCAN isn't shown to be localised in the hybrid. Such an electron's level is less sure. The levels beside a charge of 0 aren't settled.", "At each structure's end our DFT code searched for a lower electronic state, with the net spin free. The atoms were held in that search, so it can miss a state that is lower only once they have moved. For the states that count it found none more than 0.03 eV lower.", "At a charge of 0 the defect was also relaxed from the structure and spin that it has in HSE06, which gave the state that counts, whose gain on relaxing is from there.", "With r²SCAN+rVV10, VASP also relaxed the states that are stable or nearly so in a larger supercell, of 96 atoms whose images lie 14.8 Å apart, and corrected them likewise. That changed their energies by −0.07 eV at +2, −0.03 eV at +1, −0.02 eV at 0 and +0.01 eV at −2. In that cell they and the perfect crystal were last relaxed with four k-points in place of one, which by itself changed their energies by up to 0.05 eV, except that a state with a trapped or a widely spread carrier kept one, and takes that change from a state without it. DD-RSH-CAM wasn't run in that cell, and its energies at those charges are given the same changes. Any other charge takes the change of the nearest one that was repeated.", "As the Fermi level rises through the gap, the defect's charge seems to go from +2 to 0. (+2/0) isn't settled, and came out 1.02 eV above the valence-band top and 0.45 eV below the conduction-band bottom. It takes more than one electron at once, but there the charge +1 lies 0.05 eV higher, so near that a negative U isn't shown. No negative state was found to be stable in the gap (though the crossing (0/−2) lies only 0.25 eV inside the conduction band).", "Counting from the valence-band top, the study from r²SCAN+rVV10's energies, in HSE06's gap of 1.4 eV, has (+2/+1) at 1.08 eV; (+1/0) not settled. That puts (+2/+1) 0.35 eV below HSE06's conduction-band bottom.", "At a charge of +2, it has 4 Al at 2.82 to 2.91 Å, where As had 4 Al at 2.51 Å. At a charge of 0, it has 2 Al at 2.54 Å, where As had 4 Al at 2.51 Å (of which 2 Al are now 3.12 to 3.20 Å away), and lies 1.1 Å off the site, and 4 Al atoms have moved 0.6 to 0.7 Å off their sites.", "At a charge of −2 it can rearrange, but the best such structure that was found misses being stable by 0.50 eV where it comes nearest: it has 1 Al at 2.37 Å, where As had 4 Al at 2.51 Å (of which 3 Al are now 3.11 to 4.00 Å away), and lies 1.1 Å off the site, and one Al atom has moved 2.1 Å away from the defect's site.", "The defect's own relaxation in DD-RSH-CAM gained 0.00 eV at +2, 0.01 eV at +1, 0.01 eV at 0 and 0.01 eV at −2.", "The following capture's numbers are only for information, and aren't settled, since one of its two states isn't counted as stable. At a charge of 0 the defect can capture a hole from the valence-band top, which frees 0.97 eV. Of that relaxation, 0.02 eV is the correction for the cell's size, mostly for the ions' polarisation beyond it. The motion and its forces are only those within the cell. By the forces that set off that motion, the phonons' mean energy is 13 meV, and so the Huang–Rhys factor is 86. The two states' parabolas cross 0.01 eV up, which is the classical barrier to capture without light. Any error in DD-RSH-CAM's gap passes into these energies. This capture is at the level (+1/0), 0.97 eV above the valence-band top and 0.50 eV below the conduction-band bottom. That isn't among the levels above, since the state at a charge of +1 misses being stable by 0.05 eV where it comes nearest. In that state, with one unpaired electron, it has 3 Al at 2.68 to 2.73 Å, where As had 4 Al at 2.51 Å (of which 1 Al is now 4.28 Å away), and lies 0.3 Å off the site, and one Al atom has moved 1.5 Å away from the defect's site.", "These further numbers aren't settled. A state at a charge of −1 isn't counted, since a carrier is held only weakly or loosely, and a distortion that wasn't calculated might trap it. If it is counted, then by DD-RSH-CAM's own states, at +2, +1, 0, −1 and −2, the uncounted state at a charge of −1 misses being stable by 0.20 eV. The energy of so spread an electron depends on the cell. At its one k-point, the perfect crystal's lowest empty level lies 0.55 eV above the conduction-band bottom, and the electron gains up to 0.17 eV by exchange with itself."]}, "run_times": ["HSE06 single point, with a search for lower states, in our DFT code, 2 runs (48 atoms): 87 to 170 s each on 8 vCPUs (AMD EPYC, Intel Xeon).", "HSE06 relaxation, with a search for lower states, in our DFT code (48 atoms): 15 s on one H200.", "HSE06 band edges of the host in our DFT code (8 atoms): 7 s on 16 vCPUs (AMD EPYC).", "HSE06 relaxation of the host's own cell in our DFT code (8 atoms): 12 s on 8 vCPUs (Intel Xeon).", "HSE06 band edges of the host in our DFT code (8 atoms): 7 s on 8 vCPUs (AMD EPYC).", "HSE06 relaxation, with a search for lower states, in our DFT code, 8 runs (48 atoms): 142 to 632 s each on 8 vCPUs (AMD EPYC, Intel Xeon).", "DD-RSH-CAM single point, with a search for lower states, in our DFT code, 2 runs (48 atoms): 124 to 165 s each on 8 vCPUs (AMD EPYC).", "DD-RSH-CAM relaxation, with a search for lower states, in our DFT code, 9 runs (48 atoms): 78 to 1,055 s each on 8 vCPUs (AMD EPYC, Intel Xeon).", "DD-RSH-CAM band edges of the host in our DFT code (8 atoms): 8 s on 16 vCPUs (AMD EPYC).", "DD-RSH-CAM relaxation of the host's own cell in our DFT code (8 atoms): 22 s on 8 vCPUs (Intel Xeon).", "DD-RSH-CAM band edges of the host in our DFT code (8 atoms): 44 s on 8 vCPUs (Intel Xeon).", "HSE06 single point of a reference in our DFT code, 2 runs (2 to 4 atoms): 9 to 28 s each on 8 vCPUs (AMD EPYC).", "r²SCAN+rVV10 single point, with a search for lower states, in our DFT code, 3 runs (48 atoms): 43 to 108 s each on 8 vCPUs (AMD EPYC, Intel Xeon).", "r²SCAN+rVV10 single point of a reference in our DFT code, 2 runs (2 to 4 atoms): 3 to 8 s each on 8 vCPUs (AMD EPYC, Intel Xeon).", "G₀W₀ of the host in our DFT code (8 atoms): 25 s on 16 vCPUs (Intel Xeon).", "G₀W₀ of a doped supercell in our DFT code (48 atoms): 145 s on 16 vCPUs (Intel Xeon)."]}